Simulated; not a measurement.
{"formula": "MnSbTe3", "space_group": "Pnma", "property": "Mössbauer parameters", "of": {"nucleus": "121Sb"}, "method": {"name": "r²SCAN+rVV10", "program": "dft", "known_error": "In our tests its isomer shifts missed 16 measured ones by 0.5 mm/s on average, and its quadrupole couplings missed 83 measured ones of various elements, three of them Sb's, by 10% in the median."}, "notes": ["The parameters are for atoms at rest. Velocities are for the γ ray of 37.13 keV. The coupling is eQVzz, for the ground level's tabulated quadrupole moment Q of −543 mb (Stone, IAEA, INDC(NDS)-0833, 2021).", "The hyperfine field rests on the calculated magnetic order, leaves out its orbital and dipolar parts, and isn't given as a value. At Sb in Pd₂MnSb it was 15% too large (Phys. Rev. C 13, OSTI 7362589).", "The isomer shift is against InSb, from the density at the nucleus by a straight line that is fitted to the measured shifts of 16 sites. In our tests that line put InSb itself at +0.47 mm/s, and not at zero. How well it ranks similar crystals hasn't been tested.", "Spin–orbit coupling is left out, which can move the gradients at and beside Sb and Te. In our tests it moved some heavy elements' by next to nothing, and Bi's in Bi₂Se₃ by over half.", "The gradients are those of the magnetic state, whose order, uneven filling of the orbitals or slight distortion can give a site a gradient or an asymmetry that the structure's symmetry forbids.", "The remaining notes are on the crystal's structure and ground state.", "r²SCAN+rVV10 can give a metal moments that are too large, or that the real one lacks, and can choose the wrong order."], "structure": {"cell": {"a": 10.054, "b": 4.141, "c": 14.185}, "sites": [["Mn", "4c", 0.1572, 0.25, 0.0411], ["Sb", "4c", 0.0273, 0.25, 0.6478], ["Te", "4c", 0.1679, 0.25, 0.4706], ["Te", "4c", 0.2889, 0.25, 0.2115], ["Te", "4c", 0.4967, 0.25, 0.6126]], "relaxed_in": "r²SCAN+rVV10", "starting_structure": "a guess, made by putting other elements into a known structure and scaling its cell"}, "values": {"sites": {"Sb": {"isomer_shift_mm_per_s": -5.06, "quadrupole_coupling_mm_per_s": 4.98, "Vzz_1e21_V_per_m2": -11.4, "asymmetry": 0.4, "Vzz_axis": "at 33° to its shortest bond (to Te)", "contact_hyperfine_field_T": null}}}, "ground_state": {"method": "r²SCAN+rVV10", "program": "dft", "energy_above_hull_meV_per_atom": 25, "magnetic_order": "ferromagnetic"}, "notes_on_the_results": {"notes": ["At Sb the calculation gives a contact hyperfine field of −20.2 T, counted as positive along the crystal's net spin moment.", "By Löwdin's projections, Sb's valence shell holds 1.89 s and 2.79 p electrons, of which the p orbital along the axis of Vzz holds 1.00 electrons, and the two across it 0.89 each on average. These counts move charge from anions to cations, so they compare only between sites with like neighbours, and to about 0.03 electron. In our tests an imbalance of under 0.2 electron followed the gradient poorly. In a few test crystals an s electron was worth about −19 mm/s of shift, and a p electron +1."]}, "run_times": {"this_property": ["r²SCAN+rVV10 single point with electric field gradients, 2 runs (20 atoms, spin-polarised): 2.1 min (168 k-points) and 3.0 min (330 k-points) on 16 vCPUs (AMD EPYC).", "r²SCAN+rVV10 single point (20 atoms, 168 k-points, spin-polarised): 2.4 min on 16 vCPUs (AMD EPYC).", "Together these used 2.0 vCPU-hours."]}}